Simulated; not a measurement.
{"formula": "Zr5Co2", "space_group": "C2/c", "property": "orbital make-up of the electronic states", "method": {"name": "r²SCAN, with Löwdin's projections of the states", "program": "our DFT code", "known_error": "In our tests on 61 crystals, our DFT code and VASP agreed within 0.05 eV on a centre and 1 point on a share nine times in ten, but another choice of orbitals often changes a share by 10 to 60% of itself, and typically moves a centre by 0.1 eV, or by 0.3 for an early metal's d and 0.7 for a metal's p."}, "notes": ["Our DFT code projects the states on free atoms' orbitals, made orthogonal by Löwdin's method, and our own script averages over energy, so counts and shares are approximate.", "A shell's centre is the mean energy of the middle 80% of its filled states, over all its element's atoms, and its marks are the means around their 10% and 90% points. Its count includes its share of the bonds, so a formally empty shell has one too.", "Energies are from the Fermi level, and states are counted down to −12 eV, or −17 for Zr 4d. A shell may have gaps between its marks, so its centre is a mean and needn't be a level. Weight in a distant band can pull a mark far out, and the centre too.", "Densities of states are of both spins, and are converged to about 5%, except beside narrow peaks and in dips. Those at the Fermi level are averaged over about 0.1 eV, so beside a steep edge they take in its tail.", "The rest of the states lies in shells that aren't named, such as most elements' outer s, or in no orbital, as between the atoms. Most metals' empty p shells aren't projected on, so their neighbours' counts and shares take in part of that weight.", "The remaining notes are on the crystal's structure and ground state.", "r²SCAN puts the magnetic metals Cr, Fe and Co too low in energy beside many of their compounds, so one that has been made can seem unstable, most of all where that element is among its competing phases."], "structure": {"cell": {"a": 15.144, "b": 5.86, "c": 6.254, "beta": 95.36}, "sites": [["Zr", "4e", 0, 0.0673, 0.25], ["Zr", "8f", 0.0949, 0.3945, 0.9232], ["Zr", "8f", 0.217, 0.0686, 0.3094], ["Co", "8f", 0.1091, 0.1995, 0.5703]], "relaxed_in": "r²SCAN", "starting_structure": "a calculated one from the Alexandria database"}, "values": {"filled_shells": {"Zr 4d": {"electrons_per_atom": 3.1, "centre_eV": -1.85, "lower_mark_eV": -3.3, "upper_mark_eV": -0.3}, "Co 3d": {"electrons_per_atom": 7.9, "centre_eV": -2.14, "lower_mark_eV": -3.0, "upper_mark_eV": -1.1}}, "states_at_the_fermi_level_per_eV_per_atom": 0.78, "mean_states_per_eV_per_atom_in_ranges_from_the_fermi_level": {"−1.5 to 0 eV": 0.95, "−0.3 to 0 eV": 1.03, "0 to 0.3 eV": 0.96, "0 to 1.5 eV": 1.2}, "shares_at_the_fermi_level_percent": {"Zr 4d": 66, "Co 3d": 17, "the rest": 17}, "states_at_the_fermi_level_per_eV_per_atom_of_its_element": {"Zr 4d": 0.72, "Co 3d": 0.47}}, "ground_state": {"method": "r²SCAN", "program": "our DFT code", "energy_above_hull_meV_per_atom": 54, "magnetic_order": "none"}, "notes_on_the_results": {"notes": ["Within 1.5 eV of the Fermi level the density of states, per eV and atom and averaged over about 0.1 eV, is highest (1.70) at +1.10 eV. Within 1.5 eV of the Fermi level it is lowest (0.77) at −1.40 eV."]}, "run_times": {"this_property": ["Our DFT code, r²SCAN single point with density of states (14 atoms, 294 k-points, 1,584-point k-mesh for the density of states): 3.9 min on 16 vCPUs (Intel Xeon)."]}}